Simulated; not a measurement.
{"formula": "Hf4ZrC4", "space_group": "I4/m", "property": "surface energy and work function", "of": {"face": "(1 1 0)", "terminations": ["HfC, with C at 1.03 Å beneath it as cut", "Zr, with HfC at 1.05 Å beneath it as cut"]}, "method": {"name": "r²SCAN on a slab", "program": "dft", "known_error": "In our r²SCAN tests, work functions were 0.2 eV too low on average and up to 0.7 (37 faces of 16 crystals), and five elements' mean surface energies within 21% of measurement; compounds' are untested."}, "notes": ["The surface stress is rough: in our test on one face of a metal, it went from 0.8 to 1.9 N/m with the mesh and the thickness.", "The cut breaks 24.8 Hf–Zr (3.19 to 3.37 Å), 16.6 Hf–Hf (3.23 to 3.47 Å), 8.3 Hf–C (2.30 Å) and 8.3 Zr–C (2.33 Å) bonds per nm², for the two new faces together.", "The slab's two sides differ, so its energy and stress are their means, and any pair of numbers is in the order of the terminations.", "The slab is bare and stoichiometric. A learned potential (PET-OMat) chose its cut and starting positions, from which r²SCAN relaxed it, with its middle held. A reconstruction may have been missed, and no other thickness was tried.", "The values leave out spin–orbit coupling."], "structure": {"cell": {"a": 7.398, "c": 4.618}, "sites": [["Hf", "8h", 0.1869, 0.3893, 0], ["Zr", "2a", 0, 0, 0], ["C", "8h", 0.0992, 0.7007, 0]], "relaxed_in": "r²SCAN", "starting_structure": "a calculated one from the Alexandria database", "slab": {"atoms": 27, "thickness_A": 15.7, "surface_cell": {"a": 4.62, "b": 5.72, "gamma": 66.2}}}, "values": {"mean_surface_energy_J_per_m2": 2.59, "work_function_eV": [3.44, 2.69], "mean_tensile_surface_stress_averaged_over_directions_N_per_m": 1.2, "outer_atoms_move_out_from_slab_middle_A": [{"C": -0.08, "Hf": -0.1}, {"Zr": -0.15}]}, "ground_state": {"method": "r²SCAN", "program": "dft", "energy_above_hull_meV_per_atom": 28, "magnetic_order": "none"}, "notes_on_the_results": {"notes": ["Another cut of this face gives 2.6 J/m²."]}, "run_times": {"this_property": ["The learned potential PET-OMat, first guess at the structure, which DFT may not use (9 atoms): 8 s on 4 vCPUs (AMD EPYC).", "The learned potential PET-OMat, screening and relaxations of candidate slabs, 3 runs (at most 112 atoms): from 26 s (1 face) to 2.3 min (14 faces) on 16 vCPUs, summing to 3.2 min.", "r²SCAN relaxation in a fixed cell (45 atoms, 25 k-points, cell with vacuum, 5 steps): 68 s on 4 vCPUs (Intel Xeon 6975P-C).", "r²SCAN relaxation in a fixed cell, 3 runs (cell with vacuum): from 57 s (27 atoms, 49 k-points, 5 steps) to 95 s (54 atoms, 32 k-points, 6 steps) on 16 vCPUs (AMD EPYC), summing to 3.8 min.", "r²SCAN single point, 2 runs: 87 s (45 atoms, 64 k-points, cell with vacuum) and 6.5 min (9 atoms, 1,856 k-points) on 4 vCPUs.", "r²SCAN single point, 6 runs: from 37 s (9 atoms, 1,700 k-points) to 2.0 min (54 atoms, 72 k-points, cell with vacuum) on 16 vCPUs (AMD EPYC), summing to 7.1 min.", "Together these used 4.4 vCPU-hours.", "These runs were for 4 cuts of its faces together."]}}